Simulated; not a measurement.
{"formula": "Ca6Au2Ga", "space_group": "Fmmm", "property": "electric field gradients and quadrupole couplings", "method": {"name": "r²SCAN", "program": "dft", "known_error": "These runs use's own PAW data, which differ from the ground state's."}, "notes": ["The gradients are for atoms at rest. Vzz is the tensor's principal value of largest size. A coupling is the size of eQVzz/h, for the isotope's tabulated quadrupole moment Q (Stone, IAEA, INDC(NDS)-0833, 2021). A site's number counts its element's sites in the structure's order.", "Spin–orbit coupling is left out, which can move the gradients at and beside Au. In our tests it moved some heavy elements' by next to nothing, and Bi's in Bi₂Se₃ by over half."], "caution": "Some of these results are doubtful; see the notes after them.", "structure": {"cell": {"a": 5.192, "b": 13.251, "c": 15.605}, "sites": [["Ca", "8h", 0, 0.3667, 0], ["Ca", "16m", 0, 0.129, 0.1693], ["Au", "8i", 0, 0, 0.3397], ["Ga", "4a", 0, 0, 0]], "relaxed_in": "r²SCAN", "starting_structure": "a calculated one from the Alexandria database"}, "values": {"sites": {"Ca1": {"Vzz_1e21_V_per_m2": 0.54, "asymmetry": 0.11, "isotope": "43Ca", "quadrupole_coupling_size_MHz": 0.534, "highest_NQR_line_MHz": 0.114}, "Ca2": {"Vzz_1e21_V_per_m2": 0.66, "asymmetry": 0.11, "isotope": "43Ca", "quadrupole_coupling_size_MHz": 0.648, "highest_NQR_line_MHz": 0.139}, "Au": {"Vzz_1e21_V_per_m2": -4.85, "asymmetry": 0.07, "Vzz_axis": "along b", "isotope": "197Au", "quadrupole_coupling_size_MHz": 64.2, "highest_NQR_line_MHz": 32.1}, "Ga": {"Vzz_1e21_V_per_m2": 1.23, "asymmetry": 0.71, "isotope": "69Ga", "quadrupole_coupling_size_MHz": 5.08, "highest_NQR_line_MHz": 2.74}}}, "ground_state": {"method": "r²SCAN", "program": "dft", "energy_above_hull_meV_per_atom": 54, "magnetic_order": "none"}, "notes_on_the_results": {"notes": ["By Löwdin's projections in the DFT code, Au's d orbitals hold 9.68 electrons, and dxy + dx²−y² − (dxz + dyz)/2 − dz² is 0.00, with z along the axis of Vzz. These counts move charge from anions to cations, so they compare only between sites with like neighbours, and to about 0.03 electron. A positive imbalance makes Vzz more positive, but uneven p orbitals, which aren't counted, often outweigh it.", "The gradient at Au is less sure than the known error says. Those of linear gold(I) were 11 to 38% too small, and those of square-planar gold(III) up to 1.9 mm/s off, most of all where the measured one is near zero.", "At Ca1, Ca2 and Ga, a coarser mesh of k-points may change the gradient by up to a quarter, or by 0.04 × 10²¹ V/m² where it is small."]}, "run_times": {"this_property": ["r²SCAN single point with electric field gradients (9 atoms, 1,536 k-points): 5.4 min on 4 vCPUs (Intel Xeon).", "r²SCAN single point with electric field gradients on a coarser k-mesh as a check (9 atoms, 768 k-points): 37 s on 4 vCPUs (Intel Xeon).", "r²SCAN single point (9 atoms, 320 k-points): 37 s on 4 vCPUs (Intel Xeon).", "Together these used 27 vCPU-minutes."]}}